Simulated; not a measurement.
{"formula": "Na3VO4·3H2O", "space_group": "R3", "property": "electric field gradients and quadrupole couplings", "method": {"name": "r²SCAN", "program": "dft", "known_error": "In our tests on 74 crystals, 83 quadrupole couplings of various elements lay typically 10% from the measured ones, and within 25% four times in five, though small ones can be far off."}, "notes": ["The gradients are for atoms at rest. Vzz is the tensor's principal value of largest size. A coupling is the size of eQVzz/h, for the isotope's tabulated quadrupole moment Q (Stone, IAEA, INDC(NDS)-0833, 2021). A site's number counts its element's sites in the structure's order.", "Our tests had no ²H. Where water or a CH₃, NH₃ or NH₄ group turns, a measured coupling is an average, and can be far smaller.", "The remaining notes are on the crystal's structure and ground state.", "In a chromate or an alkali metal's vanadate, the gap in r²SCAN can be too wide, as four were by 15 to 23% in our tests."], "caution": "Some of these results are doubtful; see the notes after them.", "structure": {"cell": {"a": 8.438, "c": 7.711}, "sites": [["Na", "9b", 0.0188, 0.2317, 0], ["V", "3a", 0, 0, 0.5888], ["O", "3a", 0, 0, 0.8089], ["O", "9b", 0.0831, 0.2171, 0.5048], ["O", "9b", 0.1243, 0.6891, 0.8624], ["H", "9b", 0.0145, 0.6748, 0.1863], ["H", "9b", 0.0371, 0.8336, 0.3049]], "relaxed_in": "r²SCAN", "starting_structure": "a calculated one from the Materials Project"}, "values": {"sites": {"Na": {"Vzz_1e21_V_per_m2": -0.81, "asymmetry": 0.14, "Vzz_axis": "at 15° to its shortest bond (to O)", "isotope": "23Na", "quadrupole_coupling_size_MHz": 2.04, "highest_NQR_line_MHz": 1.02}, "V": {"Vzz_1e21_V_per_m2": -2.97, "asymmetry": 0.0, "isotope": "51V", "quadrupole_coupling_size_MHz": 3.73, "highest_NQR_line_MHz": 0.8}, "O1": {"Vzz_1e21_V_per_m2": 1.53, "asymmetry": 0.0, "isotope": "17O", "quadrupole_coupling_size_MHz": 0.947, "highest_NQR_line_MHz": 0.284}, "O2": {"Vzz_1e21_V_per_m2": 1.53, "asymmetry": 0.91, "isotope": "17O", "quadrupole_coupling_size_MHz": 0.95, "highest_NQR_line_MHz": 0.255}, "O3": {"Vzz_1e21_V_per_m2": -12.6, "asymmetry": 0.82, "isotope": "17O", "quadrupole_coupling_size_MHz": 7.8, "highest_NQR_line_MHz": 2.12}, "H1": {"Vzz_1e21_V_per_m2": 3.16, "asymmetry": 0.11, "isotope": "2H", "quadrupole_coupling_size_MHz": 0.218, "highest_NQR_line_MHz": 0.17}, "H2": {"Vzz_1e21_V_per_m2": 2.93, "asymmetry": 0.12, "isotope": "2H", "quadrupole_coupling_size_MHz": 0.202, "highest_NQR_line_MHz": 0.158}}}, "ground_state": {"method": "r²SCAN", "program": "dft", "energy_above_hull_meV_per_atom": 0, "magnetic_order": "none"}, "notes_on_the_results": {"notes": ["Among the atoms of Na, Vzz lies along 3 different directions.", "Where the asymmetry is near 1, Vzz's sign and axis say little."]}, "run_times": {"this_property": ["r²SCAN single point with electric field gradients (17 atoms, 275 k-points): 16 s on 4 vCPUs (AMD EPYC)."]}}